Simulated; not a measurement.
{"formula": "Mg6CoVO8", "space_group": "P4/mmm", "property": "magnetic ordering temperature, exchange couplings and magnons", "method": {"name": "r²SCAN linear response, with a classical Monte Carlo", "program": "The DFT code and UppASD 6.0.2"}, "notes": ["The spins are turned slightly, with all the electrons free to relax, and the energy is mapped on E = −Σ J e·e over pairs of unit vectors, so a positive J favours parallel spins.", "The magnons are from linear spin-wave theory without anisotropy.", "The response leaves out the U with which the crystal was relaxed.", "The Curie–Weiss temperature is much rougher than an ordering temperature, and can have the wrong sign where couplings compete.", "A coupling's neighbours are the number of such pairs that an atom of its first site has, on average.", "With the same couplings, quantum spins S would have mean-field and Curie–Weiss temperatures (S + 1)/S times as large as these classical ones.", "The remaining notes are on the crystal's structure and ground state.", "In our tests on oxides, the gap in r²SCAN with a U missed measured ones by 0.5 eV on average, and was about as often too wide as too narrow.", "r²SCAN+U can choose the wrong magnetic order, or give one to a crystal that really has none."], "caution": "Some of these results are doubtful; see the notes after them.", "structure": {"cell": {"a": 4.235, "c": 8.453}, "sites": [["Mg", "1a", 0, 0, 0], ["Mg", "1b", 0, 0, 0.5], ["Mg", "4i", 0, 0.5, 0.2484], ["Co", "1c", 0.5, 0.5, 0], ["V", "1d", 0.5, 0.5, 0.5], ["O", "2e", 0, 0.5, 0.5], ["O", "2f", 0, 0.5, 0], ["O", "2g", 0, 0, 0.25], ["O", "2h", 0.5, 0.5, 0.2478]], "relaxed_in": "r²SCAN+U (U = 2.3 eV on Co and 1 eV on V)", "starting_structure": "a calculated one from the Materials Project"}, "values": {"neel_temperature_K": 230, "mean_field_temperature_K": 336, "curie_weiss_temperature_K": -299, "model_keeps_the_order": true, "magnon_bandwidth_meV": 64, "fastest_magnon_speed_km_per_s": 27, "slowest_magnon_speed_km_per_s": 14, "mean_spins_with_what_they_induce_μB": {"Co": 2.81, "V": 2.83}, "chief_couplings": [{"pair": "Co–V", "distance_Å": 4.23, "neighbours": 2, "spins": "opposed", "J_meV": -3.7}, {"pair": "Co–V", "distance_Å": 5.98, "neighbours": 8, "spins": "parallel", "J_meV": 0.5}, {"pair": "Co–Co", "distance_Å": 4.23, "neighbours": 4, "spins": "opposed", "J_meV": -18.1}, {"pair": "V–V", "distance_Å": 4.23, "neighbours": 4, "spins": "opposed", "J_meV": -19.1}]}, "ground_state": {"method": "r²SCAN+U", "program": "dft", "energy_above_hull_meV_per_atom": 71, "magnetic_order": "antiferromagnetic"}, "notes_on_the_results": {"notes": ["In this calculation it is an insulator, with a gap of 0.39 eV. That is judged on a k-mesh, between whose points so narrow a gap may close.", "All of one atom's couplings add up to: Co +84.3, V +89.0 meV. In such a sum each counts as positive where it favours this order. The model fades them out between 7 and 14 Å, and each sum is of the faded ones, though the chief couplings are given whole. In the model, parallel spins lie 82 meV per spin above this order, with the structure held.", "In the model this order is stable against every small turn, so no spiral, canting or other order lies lower.", "The response is on a k-mesh of 96 points, with a smearing of 0.05 eV.", "The remaining notes are on the crystal's structure and ground state.", "The lowest calculated mixture of competing phases rests on the fitted energy of Co, with which that metal's compounds are usually off by 0.1 eV for each of its atoms, and seldom by over 0.3. Alloys and other metal-rich compounds of Co are left out in r²SCAN+U, and one of them might lower the mixture."]}, "run_times": {"this_property": ["r²SCAN single point (32 atoms, 60 k-points, spin-polarised, light settings): 36 s on 16 vCPUs (AMD EPYC).", "r²SCAN single point with exchange couplings (32 atoms, 96 k-points, spin-polarised): 5.8 min on 16 vCPUs (Intel Xeon).", "UppASD, classical Heisenberg Monte Carlo temperature scan with the model's ground state and spin waves (4 spins and 292 couplings per cell, supercells of some thousands of spins): 91 s on 2 vCPUs (AMD EPYC).", "Together these used 1.8 vCPU-hours."]}}